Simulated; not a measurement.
{"property": "adsorption energy", "adsorbate": "CHF3", "adsorbate_name": "trifluoromethane", "adsorbate_formula": "CHF3", "surface": "bare Cu(111)", "series": ["Adsorption of the fluoromethanes on bare Cu(111), changing the number of F", "Adsorption of compounds of C on bare Cu(111), changing the ligands", "Adsorption of CHF3 on the close-packed faces of bare metals, changing the metal", "Adsorption of CHF3 on the metals, nitrides and oxides that meet in selective deposition, changing the surface"], "definition": "The energy of the slab with one adsorbate, less those of the relaxed clean slab and the free adsorbate, so that a negative one means binding. It has no zero-point, thermal or spin–orbit term.", "method": "Plane-wave PAW DFT, with a dipole correction and Gaussian smearing of 0.2 eV, extrapolated to none. r²SCAN+rVV10 relaxed the slabs at a cutoff of 570 eV with a shifted 2×2 mesh, and their energies are single points with a shifted 4×4 mesh. rev-vdW-DF2 and vdW-DF2 each relaxed the lowest structure and its references again, with no search of its own (so a looser form may be lower in it) and with the slab scaled to its own lattice, at 510 eV (570 for vdW-DF2). The free adsorbate is in a box, at Γ with 0.01 eV of smearing. The DFT code's cutoffs are the middle of a smooth edge, and its single points have its search for lower electronic states. The slab's runs have no spin.", "slab": "The slab was cut from the bulk crystal, with 4 atomic layers. The lowest 2 are held at the bulk's places. Its cell has 64 Cu, and one adsorbate on one side, which is 1.14 per nm².", "search": "The learned potential PET-MAD with D3 and another learned potential proposed poses from 208 starts and 48 further moves. DFT took a few steps in 10 trials, and went on to relax 4. The search was for the whole molecule, and didn't look for its reactions, whose products may lie much lower. Starts were put in contact, so a barrier may lie between the gas and a structure here.", "known_errors": "Against 16 measured energies of NH₃ and small organic molecules on Cu, Ag, Au and Pt, r²SCAN+rVV10 failed our check. It missed them by 0.22 eV on average (31% of their mean), always binding too strongly, and changes between like cases by 0.22 eV (42%). The other methods' errors in the energies were 11% in rev-vdW-DF2, 34% in vdW-DF2 and 55% in RPBE (4 cases). None of those adsorbates had F. Against the RPA on its own structures, on Cu, Ru, Mo and TiN, r²SCAN+rVV10 bound molecules more strongly by 0.42 eV on average (44%, in 38 cases), and atoms and radicals by 0.45 eV (12%, in 17). rev-vdW-DF2 did so by 21% and 13%. In 70 random cases, two searches that were at least as thorough as this one differed by over 0.05 eV in five (by up to 1.2 eV, or about 50%), and in a sixth only one of them found a minimum with the molecule whole. So a lower structure is missed in a few per cent or more. In 25 cases, 1.3 to 2 times the area moved the energy by 0.02 eV on average (1%), and 0.19 at most. On ten metallic faces two more held layers moved CO's and O's energies by 0.06 eV on average (2%), and by 0.13 at most.", "adsorption_energy_eV": {"r²SCAN+rVV10": -0.23, "rev-vdW-DF2": -0.15, "vdW-DF2": -0.17}, "agreement": "The 3 functionals agree on the sign. They span 0.08 eV, or 35% of r²SCAN+rVV10's value.", "in_r²SCAN+rVV10": {"geometry": {"about": "A bond here is a distance within 0.4 Å of the sum of two covalent radii, or 0.3 Å with H.", "binding": "No atom of it is within bonding distance of the surface, and it has no ordinary hydrogen bond.", "pair_that_comes_nearest_to_a_bond_ang": {"adsorbate F to surface Cu": 3.03}, "height_of_its_lowest_F_over_the_outermost_Cu_ang": 3.02, "its_most_changed_bonds_free_and_adsorbed_ang": {"C–F": [[1.339, 1.333], [1.338, 1.343], [1.338, 1.343]], "C–H": [[1.091, 1.094]]}, "largest_move_in_the_slab_but_for_H_ang": {"Cu": 0.02}, "shortest_distance_to_its_periodic_images_ang": 7.9}, "parts_of_the_energy_eV": {"straining_the_slab": 0.0, "straining_the_adsorbate": 0.0, "joining_the_two_in_those_shapes": -0.23}, "rVV10's_term_within_the_whole_eV": -0.16, "bader_charges_e": {"net_on_the_adsorbate's_atoms": -0.05}, "dipole_of_the_free_adsorbate_debye": 1.56, "work_function_clean_and_covered_eV": [4.93, 5.06], "d_band_centre_of_the_clean_site_from_the_fermi_level_eV": {"Cu": -2.6}, "vibrations": {"about": "Harmonic and unscaled. The slab is fixed. Modes against the surface are rough, and those under 100 cm⁻¹ aren't listed.", "free_per_cm": [3102, 1376, 1375, 1133, 1128, 1125, 696, 503, 503], "adsorbed_per_cm": [3062, 1365, 1364, 1144, 1108, 1091, 692, 502, 501], "change_of_zero_point_energy_on_adsorption_eV": 0.0}, "structure": {"about": "In Å, from the slab's nearest atom, with z along the outward normal.", "cell_ang": [[10.07, 0.0, 0.0], [-5.035, 8.721, 0.0], [0.0, 0.0, 23.0]], "adsorbate": ["C -1.17 0.69 3.35", "H -0.35 0.23 2.80", "F -2.33 0.09 3.04", "F -1.28 1.99 3.04", "F -0.99 0.59 4.67"], "nearest_atoms_of_the_slab": ["Cu 0.00 0.00 0.00", "Cu -2.52 0.00 0.02", "Cu -1.26 2.18 0.02", "Cu 1.26 2.18 0.01", "Cu -1.26 -2.18 0.01", "Cu -3.78 2.18 0.01", "Cu 2.51 0.00 0.02", "Cu 1.25 -2.18 0.02", "Cu -2.52 4.36 0.01", "Cu -3.78 -2.18 0.01"]}}, "as_the_other_functionals_relaxed_it": {"rev-vdW-DF2": {"lattice_longer_by_percent": 1.3, "distance_from_its_H_to_Cu_ang": 2.99}, "vdW-DF2": {"lattice_longer_by_percent": 5.4, "distance_from_its_F_to_Cu_ang": 3.33}}, "orbital_levels_from_the_vacuum_eV": {"about": "An empty level within 1.2 eV of the vacuum is left out.", "r²SCAN+rVV10": {"free_adsorbate": {"highest_filled": -9.95}}}, "runs_below": "They are those on the slab with its adsorbate, and any that ran out of memory. The references' had like inputs, and are left out with their warnings. The first steps were stopped after six on purpose, which the DFT code can call a failure.", "run_times": ["relaxations with a learned potential, and not DFT (69 atoms): 7 s on one shared H100.", "search for poses with the learned potential PET-MAD-S 1.6.0 and D3 (69 atoms): 910 s on 16 vCPUs (AMD EPYC).", "r²SCAN+rVV10 first steps from several poses in the DFT code, 3 runs (69 atoms): 418 to 695 s each on 8 vCPUs (AMD EPYC).", "r²SCAN+rVV10 relaxation, 4 runs (69 atoms): 78 to 489 s each on 8 vCPUs (AMD EPYC).", "r²SCAN+rVV10 forces at displaced structures, for vibrations, in the DFT code (69 atoms): 1,761 s on 8 vCPUs (AMD EPYC).", "r²SCAN+rVV10 single point, 2 runs (69 atoms): 286 to 480 s each on 8 vCPUs (AMD EPYC).", "rev-vdW-DF2 relaxation (69 atoms): 220 s on 8 vCPUs (AMD EPYC).", "rev-vdW-DF2 single point (69 atoms): 79 s on 16 vCPUs (AMD EPYC).", "vdW-DF2 relaxation (69 atoms): 226 s on 8 vCPUs (AMD EPYC).", "vdW-DF2 single point (69 atoms): 78 s on 16 vCPUs (AMD EPYC)."]}